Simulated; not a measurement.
{"formula": "In4SbAs3", "space_group": "P-43m", "property": "Raman spectrum", "method": {"name": "harmonic modes at Γ, from force constants by displacements in r²SCAN+rVV10", "program": "The DFT code, with our own scripts for the modes and their symmetries", "known_error": "In our tests on 8 metals, half of 23 measured Raman lines were met within 2.1%, but three were 13 to 15% off."}, "notes": ["Only a few kinds of bond are examined in naming a mode's motion, so it may also stretch others.", "The lines' areas aren't calculated.", "The k-points can move a metal's low modes far: in our tests a denser mesh raised one by half in one metal, and made a large imaginary one real in another.", "The values leave out spin–orbit coupling."], "caution": "Some of these results are doubtful; see the notes after them.", "structure": {"cell": {"a": 6.195}, "sites": [["In", "4e", 0.2582, 0.2582, 0.2582], ["Sb", "1a", 0, 0, 0], ["As", "3c", 0, 0.5, 0.5]], "relaxed_in": "r²SCAN+rVV10", "starting_structure": "an ordered model of a disordered alloy, made by putting other elements into a structure from the Materials Project or the Crystallography Open Database and relaxing it with the learned potential PET-OMat"}, "values": {"lines_allowed_by_symmetry": 6, "strongest_line_cm-1": null, "strongest_line_percent_of_area": null, "strongest_line_efficiency_1e-9_per_cm_per_sr": null, "total_efficiency_1e-9_per_cm_per_sr": null, "lines": [{"frequency_cm-1": 47, "symmetry": "T2", "kinetic_energy_and_motion": "In 63%, Sb 23%"}, {"frequency_cm-1": 162, "symmetry": "E", "kinetic_energy_and_motion": "In 100%"}, {"frequency_cm-1": 170, "symmetry": "A1", "kinetic_energy_and_motion": "In 100%; stretches In–Sb"}, {"frequency_cm-1": 178, "symmetry": "T2", "kinetic_energy_and_motion": "Sb 52%, As 30%, In 18%; stretches In–Sb"}, {"frequency_cm-1": 200, "symmetry": "T2", "kinetic_energy_and_motion": "As 64%, In 27%; stretches In–As"}, {"frequency_cm-1": 207, "symmetry": "T2", "kinetic_energy_and_motion": "As 64%, In 36%; stretches In–As"}], "optical_modes_by_where_symmetry_allows_them": {"Raman": "A1 + E", "Raman and infrared": "4T2", "neither Raman nor infrared": "2T1"}}, "ground_state": {"method": "r²SCAN+rVV10", "program": "dft", "energy_above_hull_meV_per_atom": 18, "magnetic_order": "none"}, "notes_on_the_results": {"notes": ["In r²SCAN+rVV10 the crystal has no gap, so any laser would be in resonance.", "A separate calculation of its harmonic spectrum, by frozen waves, found no imaginary mode at its own wavevectors.", "The remaining notes are on the crystal's structure and ground state.", "The ground state's bands, in r²SCAN+rVV10, touch or overlap only slightly, and that functional can close a real gap."]}, "run_times": {"this_property": ["r²SCAN+rVV10 finite-difference Γ-point phonons with their ground state (8 atoms, 500 k-points): 1.9 min on 16 vCPUs (AMD EPYC)."]}}